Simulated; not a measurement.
{"formula": "YGaO3", "space_group": "C2/c", "property": "infrared spectrum", "method": {"name": "r²SCAN, from the harmonic vibrations at Γ and the Born charges", "program": "dft", "known_error": "In our tests of r²SCAN on 200 measured infrared and Raman lines of 41 crystals, half of the frequencies were within 1.6% and nine in ten within 7%, soft ones worst, but no intensity was compared with a measurement."}, "notes": ["By symmetry, the optical modes are 14Ag + 16Bg, seen in Raman spectra alone; and 13Au + 14Bu, seen in infrared spectra alone.", "Only a few kinds of bond are examined in naming a mode's motion, so it may also stretch others.", "The lines are at their harmonic, transverse frequencies. Stability away from Γ wasn't calculated. Intensities are areas, averaged over directions and for a mole of the formula as it's written. A relative one has the largest as 100, and is null where symmetry forbids the line. Brackets give the direction of the field that is absorbed. Only the main shares of the kinetic energy are given.", "The remaining notes are on the crystal's structure and ground state.", "Another structure of this formula, one from the Materials Project in space group P6_3cm, lies 17 meV per atom below the crystal.", "The gap in r²SCAN is typically 20 to 30% too narrow, by our tests."], "caution": "Some of these results are doubtful; see the notes after them.", "values": {"infrared_active_lines": 27, "strongest_line_cm-1": 339, "its_intensity_km_per_mol": 687, "total_intensity_km_per_mol": 3622, "highest_polar_longitudinal_frequency_cm-1": 753, "lines": [{"frequency_cm-1": 54, "symmetry": "Bg", "relative_intensity": null, "raman_active": true, "kinetic_energy": "Y 52%, Ga 35%"}, {"frequency_cm-1": 83, "symmetry": "Ag", "relative_intensity": null, "raman_active": true, "kinetic_energy": "Ga 47%, Y 28%, O 26%"}, {"frequency_cm-1": 95, "symmetry": "Bu (⊥ b)", "relative_intensity": 0, "raman_active": false, "kinetic_energy": "Y 69%, Ga 20%"}, {"frequency_cm-1": 105, "symmetry": "Bg", "relative_intensity": null, "raman_active": true, "kinetic_energy": "Y 78%"}, {"frequency_cm-1": 133, "symmetry": "Bg", "relative_intensity": null, "raman_active": true, "kinetic_energy": "O 41%, Y 39%, Ga 21%"}, {"frequency_cm-1": 134, "symmetry": "Bu (⊥ b)", "relative_intensity": 9, "raman_active": false, "kinetic_energy": "O 42%, Y 33%, Ga 25%"}, {"frequency_cm-1": 135, "symmetry": "Ag", "relative_intensity": null, "raman_active": true, "kinetic_energy": "Ga 52%, Y 35%"}, {"frequency_cm-1": 142, "symmetry": "Ag", "relative_intensity": null, "raman_active": true, "kinetic_energy": "Ga 45%, Y 35%, O 20%"}, {"frequency_cm-1": 148, "symmetry": "Au (∥ b)", "relative_intensity": 17, "raman_active": false, "kinetic_energy": "O 43%, Y 42%, Ga 15%"}, {"frequency_cm-1": 150, "symmetry": "Bg", "relative_intensity": null, "raman_active": true, "kinetic_energy": "Y 70%, Ga 16%"}, {"frequency_cm-1": 161, "symmetry": "Au (∥ b)", "relative_intensity": 0, "raman_active": false, "kinetic_energy": "Y 49%, Ga 38%"}, {"frequency_cm-1": 165, "symmetry": "Bu (⊥ b)", "relative_intensity": 2, "raman_active": false, "kinetic_energy": "O 51%, Ga 34%, Y 16%"}, {"frequency_cm-1": 192, "symmetry": "Bg", "relative_intensity": null, "raman_active": true, "kinetic_energy": "Ga 66%, Y 22%"}, {"frequency_cm-1": 197, "symmetry": "Bu (⊥ b)", "relative_intensity": 31, "raman_active": false, "kinetic_energy": "O 49%, Y 35%, Ga 17%"}, {"frequency_cm-1": 211, "symmetry": "Ag", "relative_intensity": null, "raman_active": true, "kinetic_energy": "Y 34%, Ga 33%, O 33%"}, {"frequency_cm-1": 214, "symmetry": "Bu (⊥ b)", "relative_intensity": 2, "raman_active": false, "kinetic_energy": "Y 78%, Ga 17%"}, {"frequency_cm-1": 223, "symmetry": "Au (∥ b)", "relative_intensity": 0, "raman_active": false, "kinetic_energy": "O 64%, Ga 22%"}, {"frequency_cm-1": 237, "symmetry": "Ag", "relative_intensity": null, "raman_active": true, "kinetic_energy": "O 43%, Y 35%, Ga 23%"}, {"frequency_cm-1": 239, "symmetry": "Bg", "relative_intensity": null, "raman_active": true, "kinetic_energy": "O 36%, Ga 36%, Y 28%"}, {"frequency_cm-1": 250, "symmetry": "Au (∥ b)", "relative_intensity": 0, "raman_active": false, "kinetic_energy": "Ga 74%"}, {"frequency_cm-1": 252, "symmetry": "Bu (⊥ b)", "relative_intensity": 9, "raman_active": false, "kinetic_energy": "O 51%, Ga 29%, Y 20%"}, {"frequency_cm-1": 265, "symmetry": "Au (∥ b)", "relative_intensity": 0, "raman_active": false, "kinetic_energy": "Ga 55%, O 28%, Y 17%"}, {"frequency_cm-1": 272, "symmetry": "Bg", "relative_intensity": null, "raman_active": true, "kinetic_energy": "O 60%, Ga 21%, Y 19%"}, {"frequency_cm-1": 278, "symmetry": "Bg", "relative_intensity": null, "raman_active": true, "kinetic_energy": "O 71%, Y 25%"}, {"frequency_cm-1": 281, "symmetry": "Ag", "relative_intensity": null, "raman_active": true, "kinetic_energy": "Ga 43%, O 37%, Y 20%"}, {"frequency_cm-1": 303, "symmetry": "Au (∥ b)", "relative_intensity": 0, "raman_active": false, "kinetic_energy": "O 76%"}, {"frequency_cm-1": 318, "symmetry": "Bu (⊥ b)", "relative_intensity": 10, "raman_active": false, "kinetic_energy": "O 45%, Y 30%, Ga 24%"}, {"frequency_cm-1": 325, "symmetry": "Bg", "relative_intensity": null, "raman_active": true, "kinetic_energy": "O 41%, Y 40%, Ga 19%"}, {"frequency_cm-1": 328, "symmetry": "Ag", "relative_intensity": null, "raman_active": true, "kinetic_energy": "O 93%"}, {"frequency_cm-1": 339, "symmetry": "Bu (⊥ b)", "relative_intensity": 100, "raman_active": false, "kinetic_energy": "O 77%, Y 17%"}, {"frequency_cm-1": 344, "symmetry": "Au (∥ b)", "relative_intensity": 95, "raman_active": false, "kinetic_energy": "O 82%"}, {"frequency_cm-1": 364, "symmetry": "Bu (⊥ b)", "relative_intensity": 2, "raman_active": false, "kinetic_energy": "O 77%, Ga 16%"}, {"frequency_cm-1": 371, "symmetry": "Ag", "relative_intensity": null, "raman_active": true, "kinetic_energy": "O 86%"}, {"frequency_cm-1": 371, "symmetry": "Bg", "relative_intensity": null, "raman_active": true, "kinetic_energy": "O 81%"}, {"frequency_cm-1": 393, "symmetry": "Bg", "relative_intensity": null, "raman_active": true, "kinetic_energy": "O 81%"}, {"frequency_cm-1": 393, "symmetry": "Ag", "relative_intensity": null, "raman_active": true, "kinetic_energy": "O 96%"}, {"frequency_cm-1": 400, "symmetry": "Bu (⊥ b)", "relative_intensity": 17, "raman_active": false, "kinetic_energy": "O 87%"}, {"frequency_cm-1": 401, "symmetry": "Au (∥ b)", "relative_intensity": 11, "raman_active": false, "kinetic_energy": "O 88%"}, {"frequency_cm-1": 423, "symmetry": "Bg", "relative_intensity": null, "raman_active": true, "kinetic_energy": "O 82%"}, {"frequency_cm-1": 465, "symmetry": "Ag", "relative_intensity": null, "raman_active": true, "kinetic_energy": "O 88%"}, {"frequency_cm-1": 465, "symmetry": "Bu (⊥ b)", "relative_intensity": 59, "raman_active": false, "kinetic_energy": "O 86%"}, {"frequency_cm-1": 484, "symmetry": "Bg", "relative_intensity": null, "raman_active": true, "kinetic_energy": "O 85%", "motion": "stretches Ga–O"}, {"frequency_cm-1": 499, "symmetry": "Au (∥ b)", "relative_intensity": 3, "raman_active": false, "kinetic_energy": "O 99%"}, {"frequency_cm-1": 522, "symmetry": "Ag", "relative_intensity": null, "raman_active": true, "kinetic_energy": "O 92%"}, {"frequency_cm-1": 536, "symmetry": "Au (∥ b)", "relative_intensity": 2, "raman_active": false, "kinetic_energy": "O 93%"}, {"frequency_cm-1": 588, "symmetry": "Bu (⊥ b)", "relative_intensity": 33, "raman_active": false, "kinetic_energy": "O 91%", "motion": "stretches Ga–O"}, {"frequency_cm-1": 594, "symmetry": "Ag", "relative_intensity": null, "raman_active": true, "kinetic_energy": "O 92%", "motion": "stretches Ga–O"}, {"frequency_cm-1": 601, "symmetry": "Bg", "relative_intensity": null, "raman_active": true, "kinetic_energy": "O 91%", "motion": "stretches Ga–O"}, {"frequency_cm-1": 607, "symmetry": "Bu (⊥ b)", "relative_intensity": 80, "raman_active": false, "kinetic_energy": "O 86%", "motion": "stretches Ga–O"}, {"frequency_cm-1": 621, "symmetry": "Au (∥ b)", "relative_intensity": 17, "raman_active": false, "kinetic_energy": "O 92%", "motion": "stretches Ga–O"}, {"frequency_cm-1": 637, "symmetry": "Ag", "relative_intensity": null, "raman_active": true, "kinetic_energy": "O 86%", "motion": "stretches Ga–O"}, {"frequency_cm-1": 647, "symmetry": "Bg", "relative_intensity": null, "raman_active": true, "kinetic_energy": "O 87%", "motion": "stretches Ga–O"}, {"frequency_cm-1": 680, "symmetry": "Au (∥ b)", "relative_intensity": 13, "raman_active": false, "kinetic_energy": "O 91%", "motion": "stretches Ga–O"}, {"frequency_cm-1": 711, "symmetry": "Bu (⊥ b)", "relative_intensity": 4, "raman_active": false, "kinetic_energy": "O 94%", "motion": "stretches Ga–O"}, {"frequency_cm-1": 713, "symmetry": "Bg", "relative_intensity": null, "raman_active": true, "kinetic_energy": "O 98%", "motion": "stretches Ga–O"}, {"frequency_cm-1": 717, "symmetry": "Au (∥ b)", "relative_intensity": 9, "raman_active": false, "kinetic_energy": "O 96%", "motion": "stretches Ga–O"}, {"frequency_cm-1": 737, "symmetry": "Ag", "relative_intensity": null, "raman_active": true, "kinetic_energy": "O 95%", "motion": "stretches Ga–O"}]}, "structure": {"cell": {"a": 10.177, "b": 9.454, "c": 5.655, "beta": 101.61}, "sites": [["Y", "4e", 0, 0.0973, 0.25], ["Y", "4e", 0, 0.6925, 0.25], ["Ga", "8f", 0.2041, 0.4068, 0.2843], ["O", "8f", 0.1115, 0.1013, 0.6377], ["O", "8f", 0.1196, 0.258, 0.1169], ["O", "8f", 0.1442, 0.4416, 0.5726]], "relaxed_in": "r²SCAN", "starting_structure": "a calculated one from the Alexandria database"}, "ground_state": {"method": "r²SCAN", "program": "dft", "energy_above_hull_meV_per_atom": 55, "magnetic_order": "none"}, "notes_on_the_results": {"notes": ["The second strongest line, at 344 cm⁻¹, is 95% as strong as the strongest, so a small error could make them change places.", "The Born charges, as means over directions and each element's atoms, are 3.79 for Y, 2.85 for Ga and −2.21 for O. A line's dipole needn't follow from the mean Born charges, since their principal values run from −2.78 to −1.40 for O.", "The remaining notes are on the crystal's structure and ground state.", "Another structure of this formula, one built by analogy in space group Pnma, lies 24 meV per atom below the crystal."]}, "run_times": {"this_property": ["r²SCAN DFPT Γ-point phonons, permittivity and Born charges with their ground state (20 atoms, 36 k-points, further k-points of its own for the field's response): 32 s on 16 vCPUs (AMD EPYC)."]}}